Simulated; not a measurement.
{"formula": "Li2SnTeO6", "space_group": "Pnn2", "property": "lattice thermal conductivity", "of": {"temperature_K": 300}, "method": {"name": "the phonons' Boltzmann equation with three-phonon, four-phonon and isotope scattering, and wave-like tunnelling between branches, on forces from r²SCAN", "program": "The DFT code, phono3py 4.13 and FourPhonon 1.3, with our own scripts for the force constants", "known_error": "In our test of r²SCAN near 300 K on 7 crystals with such strongly damped phonons, it was typically a factor of 1.4 from the measured value, and mostly too low."}, "notes": ["The conductivity is a mean over directions, for the perfect lattice as it is at 0 K, whether or not that survives to this temperature.", "The force constants were fitted to the forces in 70 randomly displaced supercells, with Born charges found by perturbation theory with r²SCAN.", "The strongest bonds set the cubic forces' share, which says little of a loosely held atom.", "The carriers' medians are weighted by the heat that each mode carries, and that of the free path needn't be the product of the other two. These medians follow whichever modes still carry the heat, so more scattering can raise them.", "Branches are counted from the lowest at each wavevector.", "The phonons' mesh has 315 wavevectors, and a listed mode's share of the heat is that of all its equivalent wavevectors together. The modes nearest Γ also stand for the longer waves that the mesh misses, so their shares, and those of the lowest frequencies, depend on the mesh. The four-phonon rates are sampled at random, so the lifetime and share of a mode that is scattered mostly that way can be far off.", "Tunnelling between branches is in the conductivity, and is left out of the shares of the heat and of the medians.", "An element's sites are numbered in the order in which the structure lists them.", "Wavevectors q are in the reciprocal axes of the conventional cell.", "The values leave out spin–orbit coupling.", "The remaining notes are on the crystal's structure and ground state.", "The gap in r²SCAN is typically 20 to 30% too narrow, by our tests."], "caution": "Some of these results are doubtful; see the notes after them.", "values": {"conductivity_W_per_m_K": 3.0, "conductivity_by_axis_W_per_m_K": {"a": 2.8, "b": 2.8, "c": 3.3}, "isotopically_pure_conductivity_W_per_m_K": 3.0, "conductivity_in_100_nm_grains_W_per_m_K": 2.3, "conductivity_by_axis_within_one_100_nm_grain_W_per_m_K": {"a": 2.1, "b": 2.4, "c": 2.4}, "frequency_below_which_heat_is_carried_in_100_nm_grains_cm-1": {"50%": 67, "90%": 231}, "percent_of_heat_by_the_lowest_three_branches_in_100_nm_grains": 71, "lattice_thermal_diffusivity_mm2_per_s": 1.1, "isochoric_heat_capacity_MJ_per_m3_K": 2.78, "heat_carriers": {"median_free_path_nm": 24, "median_speed_km_per_s": 3.1, "median_lifetime_ps": 6.2, "percent_of_heat_capacity_that_carries_half_the_heat": 0.56}, "frequency_below_which_heat_is_carried_cm-1": {"50%": 57, "90%": 148}, "percent_of_heat_by_frequency_cm-1": {"0 to 50": 41, "50 to 100": 41, "100 to 150": 8, "150 to 200": 1, "200 to 250": 2, "250 to 300": 2, "over 300": 5}, "percent_of_heat_by_branch": {"1": 28, "2": 32, "3": 19, "4": 5, "5": 5, "6": 1, "7 to 60": 10}, "modes_that_carry_the_most_heat": [{"branch": 2, "at": "q = (1/9, 0, 0)", "equivalent_wavevectors": 2, "frequency_cm-1": 28, "speed_km_per_s": 3.7, "lifetime_ps": 51, "percent_of_heat": 5.5}, {"branch": 2, "at": "q = (0, 0, 1/5)", "equivalent_wavevectors": 2, "frequency_cm-1": 30, "speed_km_per_s": 3.7, "lifetime_ps": 45, "percent_of_heat": 5.3}, {"branch": 3, "at": "q = (0, 0, 1/5)", "equivalent_wavevectors": 2, "frequency_cm-1": 48, "speed_km_per_s": 6.1, "lifetime_ps": 15, "percent_of_heat": 4.7}, {"branch": 1, "at": "q = (1/9, 0, 1/5)", "equivalent_wavevectors": 4, "frequency_cm-1": 31, "speed_km_per_s": 2.9, "lifetime_ps": 35, "percent_of_heat": 4.3}, {"branch": 1, "at": "q = (1/9, 1/7, 0)", "equivalent_wavevectors": 4, "frequency_cm-1": 41, "speed_km_per_s": 3.4, "lifetime_ps": 19, "percent_of_heat": 3.5}, {"branch": 2, "at": "q = (1/9, 1/7, 1/5)", "equivalent_wavevectors": 8, "frequency_cm-1": 54, "speed_km_per_s": 3.4, "lifetime_ps": 9.0, "percent_of_heat": 2.9}, {"branch": 3, "at": "q = (1/9, 0, 1/5)", "equivalent_wavevectors": 4, "frequency_cm-1": 65, "speed_km_per_s": 5.3, "lifetime_ps": 5.7, "percent_of_heat": 2.4}, {"branch": 2, "at": "q = (0, 1/7, 1/5)", "equivalent_wavevectors": 4, "frequency_cm-1": 43, "speed_km_per_s": 3.4, "lifetime_ps": 12, "percent_of_heat": 2.2}], "heat_capacity_weighted_anharmonic_linewidth_percent_of_frequency": 5.4, "that_linewidth_without_four_phonon_scattering_percent": 3.0, "cubic_forces_at_classical_thermal_displacements_percent_of_harmonic": 15, "four_phonon_percent_of_heat_carrying_phonons_scattering": 21, "tunnelling_percent_of_conductivity": 17}, "structure": {"cell": {"a": 4.915, "b": 5.208, "c": 8.541}, "sites": [["Li", "2a", 0, 0, 0], ["Li", "2b", 0, 0.5, 0.3814], ["Sn", "2a", 0, 0, 0.5929], ["Te", "2b", 0, 0.5, 0.7837], ["O", "4c", 0.208, 0.1886, 0.7765], ["O", "4c", 0.2069, 0.6615, 0.6152], ["O", "4c", 0.266, 0.1601, 0.4362]], "relaxed_in": "r²SCAN", "starting_structure": "a measured one from the Crystallography Open Database"}, "ground_state": {"method": "r²SCAN", "program": "dft", "energy_above_hull_meV_per_atom": 0, "magnetic_order": "none"}, "notes_on_the_results": {"notes": ["The conductivity would be 25% higher without four-phonon scattering, and unchanged in the relaxation-time approximation.", "Our own correction for the longest sound waves, which phono3py's mesh samples poorly, gives 15% of the conductivity.", "The grains' walls are taken to scatter every phonon. The conductivity in grains includes 0.52 W/(m K) of tunnelling, which was calculated again with the walls' scattering added to the modes' widths. The values by axis within one grain include tunnelling.", "Tunnelling isn't calculated again for the mean values without four-phonon scattering and with one isotope of each element, but is held at 0.52 W/(m K).", "By the fitted force constants, the lowest optical mode at Γ is 78 cm⁻¹, moving the atoms mostly along a, with 47% of its kinetic energy on O (29% on O3), 27% on Sn and 24% on Te; and the lowest mode of the waves that double the cell, at q = (0, 0, 1/2), is 62 cm⁻¹, with 35% of its kinetic energy on Te, 31% on Sn and 30% on O (10% on O1 and 10% on O3). A mode can be low because its atoms are heavy, so these shares needn't show which atom is held most loosely.", "At 300 K its phonons are strongly damped. Heat then also shifts their frequencies, which is left out, and can change the value by a third or more.", "A separate calculation of its harmonic spectrum, by frozen waves, found no imaginary mode at its own wavevectors.", "The remaining notes are on the crystal's structure and ground state.", "The crystal's relaxation moved far from the starting structure."]}, "run_times": {"this_property": ["Drawing of randomly displaced supercells: 3 s on 4 vCPUs (AMD EPYC).", "r²SCAN single point, 72 runs: from 7 s (100 atoms, 4 k-points) to 21 s (100 atoms, 2×2×2 k-mesh) on 16 vCPUs (AMD EPYC), summing to 14 min.", "r²SCAN single point, 2 runs (60 atoms, 6 k-points): 17 s each on 4 vCPUs (AMD EPYC).", "r²SCAN DFPT permittivity and Born charges with their ground state (20 atoms, 48 k-points, further k-points of its own for the field's response): 14 s on 16 vCPUs (AMD EPYC).", "phono3py and FourPhonon, phonon Boltzmann transport with three-phonon scattering and randomly sampled four-phonon processes, after a fit of force constants to given forces (20 atoms, 315 three-phonon q-points): 8.2 min on 16 vCPUs (AMD EPYC).", "Together these used 6.0 vCPU-hours."]}}